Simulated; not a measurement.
{"formula": "PdPt2Cu9", "space_group": "P4/mmm", "property": "electric field gradients and quadrupole couplings", "method": {"name": "r²SCAN", "program": "dft", "known_error": "These runs use's own PAW data, which differ from the ground state's."}, "notes": ["The gradients are for atoms at rest. Vzz is the tensor's principal value of largest size. A coupling is the size of eQVzz/h, for the isotope's tabulated quadrupole moment Q (Stone, IAEA, INDC(NDS)-0833, 2021). A site's number counts its element's sites in the structure's order.", "Spin–orbit coupling is left out, which can move the gradients at and beside Pt. In our tests it moved some heavy elements' by next to nothing, and Bi's in Bi₂Se₃ by over half.", "We haven't compared a gradient at Pt with measurement, so the known error doesn't cover it."], "caution": "Some of these results are doubtful; see the notes after them.", "values": {"sites": {"Pd": {"Vzz_1e21_V_per_m2": null}, "Pt": {"Vzz_1e21_V_per_m2": -0.23, "asymmetry": 0.0, "Vzz_axis": "along c"}, "Cu1": {"Vzz_1e21_V_per_m2": 2.68, "asymmetry": 0.0, "isotope": "63Cu", "quadrupole_coupling_size_MHz": 14.3, "highest_NQR_line_MHz": 7.13}, "Cu2": {"Vzz_1e21_V_per_m2": 3.17, "asymmetry": 0.02, "isotope": "63Cu", "quadrupole_coupling_size_MHz": 16.8, "highest_NQR_line_MHz": 8.42}, "Cu3": {"Vzz_1e21_V_per_m2": 3.2, "asymmetry": 0.0, "isotope": "63Cu", "quadrupole_coupling_size_MHz": 17.0, "highest_NQR_line_MHz": 8.52}, "Cu4": {"Vzz_1e21_V_per_m2": 3.02, "asymmetry": 0.02, "isotope": "63Cu", "quadrupole_coupling_size_MHz": 16.1, "highest_NQR_line_MHz": 8.05}}}, "structure": {"cell": {"a": 3.681, "c": 11.034}, "sites": [["Pd", "1a", 0, 0, 0], ["Pt", "2g", 0, 0, 0.333], ["Cu", "1c", 0.5, 0.5, 0], ["Cu", "2e", 0, 0.5, 0.5], ["Cu", "2h", 0.5, 0.5, 0.3326], ["Cu", "4i", 0, 0.5, 0.1662]], "relaxed_in": "r²SCAN", "starting_structure": "a calculated one from the Alexandria database"}, "ground_state": {"method": "r²SCAN", "program": "dft", "energy_above_hull_meV_per_atom": 2, "magnetic_order": "none"}, "notes_on_the_results": {"notes": ["In 10²¹ V/m², Vzz comes out as +0.07 (asymmetry 0.00) at Pd. That isn't given as a value, since it changes much with the k-points.", "At Pt, a coarser mesh of k-points changes the gradient by 25%.", "By Löwdin's projections in the DFT code, Pt's d orbitals hold 9.29 electrons, and dxy + dx²−y² − (dxz + dyz)/2 − dz² is 0.00, with z along the axis of Vzz. These counts move charge from anions to cations, so they compare only between sites with like neighbours, and to about 0.03 electron. A positive imbalance makes Vzz more positive, but uneven p orbitals, which aren't counted, often outweigh it.", "The gradient at Pt is what is left of large parts that cancel.", "At Cu1, Cu2, Cu3 and Cu4, a coarser mesh of k-points may change the gradient by up to a quarter, or by 0.04 × 10²¹ V/m² where it is small."]}, "run_times": {"this_property": ["r²SCAN single point with electric field gradients (12 atoms, 1,152 k-points): 2.4 min on 4 vCPUs (Intel Xeon).", "r²SCAN single point with electric field gradients on a coarser k-mesh as a check (12 atoms, 588 k-points): 47 s on 4 vCPUs (Intel Xeon).", "r²SCAN single point (12 atoms, 588 k-points): 50 s on 4 vCPUs (AMD EPYC).", "Together these used 16 vCPU-minutes."]}}